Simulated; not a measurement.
{"formula": "Ba2Pt12Ga7", "space_group": "P-6", "property": "electric field gradients and quadrupole couplings", "method": {"name": "r²SCAN", "program": "dft", "known_error": "These runs use's own PAW data, which differ from the ground state's."}, "notes": ["The gradients are for atoms at rest. Vzz is the tensor's principal value of largest size. A coupling is the size of eQVzz/h, for the isotope's tabulated quadrupole moment Q (Stone, IAEA, INDC(NDS)-0833, 2021). A site's number counts its element's sites in the structure's order.", "Spin–orbit coupling is left out, which can move the gradients at and beside Pt. In our tests it moved some heavy elements' by next to nothing, and Bi's in Bi₂Se₃ by over half."], "caution": "Some of these results are doubtful; see the notes after them.", "values": {"sites": {"Ba1": {"Vzz_1e21_V_per_m2": 8.67, "asymmetry": 0.0, "isotope": "137Ba", "quadrupole_coupling_size_MHz": 49.5, "highest_NQR_line_MHz": 24.7}, "Ba2": {"Vzz_1e21_V_per_m2": -4.03, "asymmetry": 0.0, "isotope": "137Ba", "quadrupole_coupling_size_MHz": 23.0, "highest_NQR_line_MHz": 11.5}, "Pt1": {"Vzz_1e21_V_per_m2": 11.6, "asymmetry": 0.13, "Vzz_axis": "at right angles to c"}, "Pt2": {"Vzz_1e21_V_per_m2": 5.74, "asymmetry": 0.51, "Vzz_axis": "at right angles to c (towards a neighbouring Ga)"}, "Pt3": {"Vzz_1e21_V_per_m2": 17.0, "asymmetry": 0.97}, "Pt4": {"Vzz_1e21_V_per_m2": -6.57, "asymmetry": 0.16, "Vzz_axis": "at right angles to c"}, "Ga1": {"Vzz_1e21_V_per_m2": 2.0, "asymmetry": 0.0, "isotope": "69Ga", "quadrupole_coupling_size_MHz": 8.25, "highest_NQR_line_MHz": 4.13}, "Ga2": {"Vzz_1e21_V_per_m2": 4.43, "asymmetry": 0.55, "isotope": "69Ga", "quadrupole_coupling_size_MHz": 18.3, "highest_NQR_line_MHz": 9.61}, "Ga3": {"Vzz_1e21_V_per_m2": 5.78, "asymmetry": 0.48, "isotope": "69Ga", "quadrupole_coupling_size_MHz": 23.9, "highest_NQR_line_MHz": 12.4}}}, "structure": {"cell": {"a": 10.115, "c": 4.152}, "sites": [["Ba", "1a", 0, 0, 0], ["Ba", "1d", "1/3", "2/3", 0.5], ["Pt", "3j", 0.138, 0.3863, 0], ["Pt", "3j", 0.3871, 0.1935, 0], ["Pt", "3k", 0.0276, 0.7526, 0.5], ["Pt", "3k", 0.5605, 0.1363, 0.5], ["Ga", "1e", "2/3", "1/3", 0], ["Ga", "3j", 0.038, 0.5791, 0], ["Ga", "3k", 0.2739, 0.0189, 0.5]], "relaxed_in": "r²SCAN", "starting_structure": "a calculated one from the Alexandria database"}, "ground_state": {"method": "r²SCAN", "program": "dft", "energy_above_hull_meV_per_atom": 64, "magnetic_order": "none"}, "notes_on_the_results": {"notes": ["By Löwdin's projections in the DFT code, Pt1's d orbitals hold 9.05 electrons, and dxy + dx²−y² − (dxz + dyz)/2 − dz² is −0.05, with z along the axis of Vzz; Pt3's d orbitals hold 9.04 electrons, and dxy + dx²−y² − (dxz + dyz)/2 − dz² is −0.06, with z along the axis of Vzz; Pt4's d orbitals hold 9.07 electrons, and dxy + dx²−y² − (dxz + dyz)/2 − dz² is +0.02, with z along the axis of Vzz. These counts move charge from anions to cations, so they compare only between sites with like neighbours, and to about 0.03 electron. A positive imbalance makes Vzz more positive, but uneven p orbitals, which aren't counted, often outweigh it.", "The gradient at Pt1, Pt2, Pt3 and Pt4 is what is left of large parts that cancel.", "At Ba1, Ba2, Ga1, Ga2 and Ga3, a coarser mesh of k-points may change the gradient by up to a quarter, or by 0.04 × 10²¹ V/m² where it is small.", "We haven't compared a gradient at Pt1, Pt2, Pt3 and Pt4 with measurement, so the known error doesn't cover it.", "Where the asymmetry is near 1, Vzz's sign and axis say little."]}, "run_times": {"this_property": ["r²SCAN single point with electric field gradients (21 atoms, 735 k-points): 70 s on 16 vCPUs (Intel Xeon).", "r²SCAN single point with electric field gradients on a coarser k-mesh as a check (21 atoms, 300 k-points): 49 s on 4 vCPUs (Intel Xeon).", "r²SCAN single point (21 atoms, 300 k-points): 29 s on 16 vCPUs (AMD EPYC).", "Together these used 30 vCPU-minutes."]}}